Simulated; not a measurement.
{"series": "Ions by the loss of OMe from SiMeₙ(OMe)2, in the gas", "what_changes": "the number of Me ligands, n", "about": "These values are gathered from the members' own records, and the series may have further members that aren't given here. A pair of members is compared in the methods that have both. The methods disagree on it if two put it in opposite orders, each by more than any stated margin, and it's otherwise too close to tell if one is within that margin. Signs are counted likewise. A percentage is null where the mean size is within the margin. Agreement between methods doesn't show that they're right.", "quantities": [{"quantity": "the threshold at 0 K of dissociative attachment, with the electron on what is lost, in eV", "methods_and_checks": ["A threshold is the least energy that an electron has to bring for the parts at rest, with no barrier or resonance calculated, and a negative one means that the step gives out energy. Single points in PySCF, in a triple-zeta basis with diffuse functions (quadruple zeta for CCSD(T)), on ωB97X-D3(BJ) structures, with a shared spin–orbit shift and, unless the value is vertical, zero-point energy. A member may never have been made. Each ion has the lowest form that any start reached. Other isomers weren't searched for, and may lie lower. Thresholds of attachment aren't checked against measurements."], "members": [{"member": "e⁻ + Si(OMe)2 → Si(OMe) + OCH3⁻", "ωB97M-V": 3.34, "PBE0-D3(BJ)": 3.16, "r²SCAN-D4": 3.14, "B2GP-PLYP-D3(BJ)": 3.27, "CCSD(T)": 3.29}, {"member": "e⁻ + SiMe(OMe)2 → SiMe(OMe) + OCH3⁻", "ωB97M-V": 1.67, "PBE0-D3(BJ)": 1.92, "r²SCAN-D4": 2.0, "B2GP-PLYP-D3(BJ)": 1.87, "CCSD(T)": 1.8}, {"member": "e⁻ + SiMe2(OMe)2 → SiMe2(OMe) + OCH3⁻", "ωB97M-V": 3.76, "PBE0-D3(BJ)": 3.5, "r²SCAN-D4": 3.46, "B2GP-PLYP-D3(BJ)": 3.68, "CCSD(T)": 3.73}], "agreement": {"margin": 0.05, "all methods": {"on_each_member's_sign": {"agree": 3, "disagree": 0}, "on_each_pair's_order": {"agree": 3, "disagree": 0}}, "PBE0-D3(BJ) against ωB97M-V": {"on_each_member's_sign": {"agree": 3, "disagree": 0}, "on_each_pair's_order": {"agree": 3, "disagree": 0}, "mean_difference": -0.0633, "mean_absolute_difference_as_percent_of_the_mean_size": 7.9, "mean_absolute_difference_in_changes_between_members_as_percent_of_their_mean_size": 24.4}, "r²SCAN-D4 against ωB97M-V": {"on_each_member's_sign": {"agree": 3, "disagree": 0}, "on_each_pair's_order": {"agree": 3, "disagree": 0}, "mean_difference": -0.0567, "mean_absolute_difference_as_percent_of_the_mean_size": 9.5, "mean_absolute_difference_in_changes_between_members_as_percent_of_their_mean_size": 30.1}, "B2GP-PLYP-D3(BJ) against ωB97M-V": {"on_each_member's_sign": {"agree": 3, "disagree": 0}, "on_each_pair's_order": {"agree": 3, "disagree": 0}, "mean_difference": 0.0167, "mean_absolute_difference_as_percent_of_the_mean_size": 4.0, "mean_absolute_difference_in_changes_between_members_as_percent_of_their_mean_size": 13.4}, "CCSD(T) against ωB97M-V": {"on_each_member's_sign": {"agree": 3, "disagree": 0}, "on_each_pair's_order": {"agree": 3, "disagree": 0}, "mean_difference": 0.0167, "mean_absolute_difference_as_percent_of_the_mean_size": 2.4, "mean_absolute_difference_in_changes_between_members_as_percent_of_their_mean_size": 8.6}}}, {"quantity": "the threshold at 0 K of dissociative ionisation, in eV", "methods_and_checks": ["A threshold is the least energy that an electron has to bring for the parts at rest, with no barrier or resonance calculated, and a negative one means that the step gives out energy. Single points in PySCF, in a triple-zeta basis with diffuse functions (quadruple zeta for CCSD(T)), on ωB97X-D3(BJ) structures, with a shared spin–orbit shift and, unless the value is vertical, zero-point energy. A member may never have been made. Each ion has the lowest form that any start reached. Other isomers weren't searched for, and may lie lower. The check that follows covers only the members that are marked as within it. On 16 measured thresholds of dissociative ionisation (of halomethanes, three hydrides and three carbonyls), ωB97M-V is off by a mean of 0.25 eV (2.1%), which passes the limit of 3% that was set beforehand, as do its trends."], "members": [{"member": "e⁻ + Si(OMe)2 → Si(OMe)⁺ + OCH3 + 2 e⁻", "ωB97M-V": 10.83, "PBE0-D3(BJ)": 10.89, "r²SCAN-D4": 10.9, "B2GP-PLYP-D3(BJ)": 10.92, "CCSD(T)": 11.04}, {"member": "e⁻ + SiMe(OMe)2 → SiMe(OMe)⁺ + OCH3 + 2 e⁻", "ωB97M-V": 11.06, "PBE0-D3(BJ)": 11.06, "r²SCAN-D4": 11.05, "B2GP-PLYP-D3(BJ)": 11.17, "CCSD(T)": 11.32}, {"member": "e⁻ + SiMe2(OMe)2 → SiMe2(OMe)⁺ + OCH3 + 2 e⁻", "ωB97M-V": 11.05, "PBE0-D3(BJ)": 10.91, "r²SCAN-D4": 10.92, "B2GP-PLYP-D3(BJ)": 11.09, "CCSD(T)": 11.27}], "agreement": {"margin": 0.05, "all methods": {"on_each_member's_sign": {"agree": 3, "disagree": 0}, "on_each_pair's_order": {"agree": 1, "disagree": 0, "too_close_to_tell": 2}}, "PBE0-D3(BJ) against ωB97M-V": {"on_each_member's_sign": {"agree": 3, "disagree": 0}, "on_each_pair's_order": {"agree": 1, "disagree": 0, "too_close_to_tell": 2}, "mean_difference": -0.0267, "mean_absolute_difference_as_percent_of_the_mean_size": 0.6, "mean_absolute_difference_in_changes_between_members_as_percent_of_their_mean_size": 87.0}, "r²SCAN-D4 against ωB97M-V": {"on_each_member's_sign": {"agree": 3, "disagree": 0}, "on_each_pair's_order": {"agree": 1, "disagree": 0, "too_close_to_tell": 2}, "mean_difference": -0.0233, "mean_absolute_difference_as_percent_of_the_mean_size": 0.6, "mean_absolute_difference_in_changes_between_members_as_percent_of_their_mean_size": 87.0}, "B2GP-PLYP-D3(BJ) against ωB97M-V": {"on_each_member's_sign": {"agree": 3, "disagree": 0}, "on_each_pair's_order": {"agree": 2, "disagree": 0, "too_close_to_tell": 1}, "mean_difference": 0.08, "mean_absolute_difference_as_percent_of_the_mean_size": 0.7, "mean_absolute_difference_in_changes_between_members_as_percent_of_their_mean_size": 30.4}, "CCSD(T) against ωB97M-V": {"on_each_member's_sign": {"agree": 3, "disagree": 0}, "on_each_pair's_order": {"agree": 2, "disagree": 0, "too_close_to_tell": 1}, "mean_difference": 0.23, "mean_absolute_difference_as_percent_of_the_mean_size": 2.1, "mean_absolute_difference_in_changes_between_members_as_percent_of_their_mean_size": 21.7}}}, {"quantity": "the threshold at 0 K of dissociative attachment, with the electron on what remains, in eV", "methods_and_checks": ["A threshold is the least energy that an electron has to bring for the parts at rest, with no barrier or resonance calculated, and a negative one means that the step gives out energy. Single points in PySCF, in a triple-zeta basis with diffuse functions (quadruple zeta for CCSD(T)), on ωB97X-D3(BJ) structures, with a shared spin–orbit shift and, unless the value is vertical, zero-point energy. A member may never have been made. Each ion has the lowest form that any start reached. Other isomers weren't searched for, and may lie lower. Thresholds of attachment aren't checked against measurements."], "members": [{"member": "e⁻ + Si(OMe)2 → Si(OMe)⁻ + OCH3", "ωB97M-V": 4.44, "PBE0-D3(BJ)": 3.97, "r²SCAN-D4": 3.89, "B2GP-PLYP-D3(BJ)": 4.39, "CCSD(T)": 4.37}, {"member": "e⁻ + SiMe(OMe)2 → SiMe(OMe)⁻ + OCH3", "ωB97M-V": 3.13, "PBE0-D3(BJ)": 3.07, "r²SCAN-D4": 3.09, "B2GP-PLYP-D3(BJ)": 3.31, "CCSD(T)": 3.24}, {"member": "e⁻ + SiMe2(OMe)2 → SiMe2(OMe)⁻ + OCH3", "ωB97M-V": 4.19, "PBE0-D3(BJ)": 4.05, "r²SCAN-D4": 4.06, "B2GP-PLYP-D3(BJ)": 4.32, "CCSD(T)": 4.27}], "agreement": {"margin": 0.05, "all methods": {"on_each_member's_sign": {"agree": 3, "disagree": 0}, "on_each_pair's_order": {"agree": 2, "disagree": 1}}, "PBE0-D3(BJ) against ωB97M-V": {"on_each_member's_sign": {"agree": 3, "disagree": 0}, "on_each_pair's_order": {"agree": 2, "disagree": 1}, "mean_difference": -0.223, "mean_absolute_difference_as_percent_of_the_mean_size": 5.7, "mean_absolute_difference_in_changes_between_members_as_percent_of_their_mean_size": 31.3}, "r²SCAN-D4 against ωB97M-V": {"on_each_member's_sign": {"agree": 3, "disagree": 0}, "on_each_pair's_order": {"agree": 2, "disagree": 1}, "mean_difference": -0.24, "mean_absolute_difference_as_percent_of_the_mean_size": 6.1, "mean_absolute_difference_in_changes_between_members_as_percent_of_their_mean_size": 38.9}, "B2GP-PLYP-D3(BJ) against ωB97M-V": {"on_each_member's_sign": {"agree": 3, "disagree": 0}, "on_each_pair's_order": {"agree": 3, "disagree": 0}, "mean_difference": 0.0867, "mean_absolute_difference_as_percent_of_the_mean_size": 3.1, "mean_absolute_difference_in_changes_between_members_as_percent_of_their_mean_size": 17.6}, "CCSD(T) against ωB97M-V": {"on_each_member's_sign": {"agree": 3, "disagree": 0}, "on_each_pair's_order": {"agree": 3, "disagree": 0}, "mean_difference": 0.04, "mean_absolute_difference_as_percent_of_the_mean_size": 2.2, "mean_absolute_difference_in_changes_between_members_as_percent_of_their_mean_size": 13.7}}}]}